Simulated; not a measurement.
{"formula": "CaFeCoB2", "space_group": "I-4m2", "property": "magnetic ground state among collinear orders", "method": {"name": "r²SCAN", "program": "dft", "known_error": "On metals of V to Ni other than oxides and halides in our tests, it told rightly whether a magnet has a net moment or is an antiferromagnet in 82 of 96, made strong magnets' net moments 14% too large on average, and gave moments to 13 of 22 that have no magnetic order. Its competing phases and elements may have used any of our builds. Put on one zero, their energies agreed within 0.13 meV per atom in nine of ten, but about one magnetic run in fifty ended in another state."}, "notes": ["The moments are spins alone, and a site's is that within a sphere whose radius is about 0.4 of its atom's shortest bond.", "r²SCAN puts the magnetic metals Cr, Fe and Co too low in energy beside many of their compounds, so one that has been made can seem unstable, most of all where that element is among its competing phases.", "Plain r²SCAN's moments in the antiferromagnetic metals that we tested were about right where the measured ones are large, but 1 to 2 μB too high where those are about 2 μB or less. Plain r²SCAN also gives moments, small or large, to many metals that have no magnetic order."], "caution": "Some of these results are doubtful; see the notes after them.", "structure": {"cell": {"a": 3.603, "c": 9.804}, "sites": [["Ca", "2a", 0, 0, 0], ["Fe", "2c", 0, 0.5, 0.25], ["Co", "2d", 0, 0.5, 0.75], ["B", "4e", 0, 0, 0.3268]], "relaxed_in": "r²SCAN", "starting_structure": "a calculated one from the Alexandria database"}, "values": {"magnetic_order": "antiferromagnetic", "kind_of_order_is_decided_in_this_method": true, "net_moment_μB_per_formula_unit": 0.0, "site_moments_μB": {"Fe": [1.22, -1.22, 0.16, -0.16], "Co": [0.27, -0.27], "B": [0.07, -0.07, 0.0]}, "list_of_orders": [{"order": "parallel spins (0.9 μB on Fe)", "energy_meV_per_magnetic_atom": 0}, {"order": "spins opposed in none of the Fe–Fe pairs at 3.61 Å and all at 5.51 Å (0.9 μB on Fe)", "energy_meV_per_magnetic_atom": 9.8}, {"order": "the ground state's order (spins opposed in 1/4 of the Fe–Fe pairs at 3.61 Å and 1/4 at 5.51 Å)", "energy_meV_per_magnetic_atom": 12.0}, {"order": "spins opposed in half of the Fe–Fe pairs at 3.61 Å and half at 5.51 Å", "energy_meV_per_magnetic_atom": 80}, {"order": "spins opposed in all of the Fe–Fe pairs at 3.61 Å and half at 5.51 Å", "energy_meV_per_magnetic_atom": 91}]}, "ground_state": {"method": "r²SCAN", "program": "dft", "energy_above_hull_meV_per_atom": 94}, "notes_on_the_results": {"notes": ["By their coarse meshes of k-points, the list's energies can be several meV off.", "Spins are parallel out to 5.52 Å, and opposed in half of the Fe–Fe pairs at 7.21 Å and in half at 7.52 Å. That leaves out the Fe atoms with smaller moments. The spins form alternating (101) layers, 6.8 Å apart.", "This is the lowest state found from ten collinear starts. The list's distances and energies, per magnetic atom, are from rougher runs with fewer k-points, on the structure relaxed from parallel spins. With the two compared states relaxed and with the full k-points, this state lies 4.3 meV per magnetic atom below parallel spins. The list leaves out the state without moments, which lies at +108. The atoms that count as magnetic here are half of the Fe.", "In its magnetic order, a distortion shifts atoms by up to 0.04 Å, which is averaged out in the structure that is given."]}}